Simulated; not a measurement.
{"formula": "Na4CeY3Se8", "space_group": "R-3m", "property": "altermagnetism and spin splitting", "method": {"name": "r²SCAN+rVV10", "program": "dft", "known_error": "Its classing of a given order agreed with a second analysis for all 137 antiferromagnets in our tests, so it is as sure as the calculated order and structure."}, "notes": ["These values belong to the calculated collinear order, which may well not be the real one, and another order would have others.", "The remaining notes are on the crystal's structure and ground state.", "r²SCAN leaves the 4f electron of trivalent Ce at the Fermi level, which can make an insulator a metal. A partly filled 4f shell has several states in r²SCAN, and a calculation can end in one that is up to 0.1 eV per atom above the lowest.", "Beside the open 4f shell of trivalent Ce, Eu or Yb, the gap in r²SCAN+rVV10 usually opens at the 4f levels, and was 4 to 8 times too narrow in our tests on five oxides.", "r²SCAN+rVV10 can choose the wrong magnetic order, or give one to a crystal that really has none."], "caution": "The crystal's structure or ground state is in some doubt; see the notes after the results.", "structure": {"cell": {"a": 8.321, "c": 20.585}, "sites": [["Na", "3a", 0, 0, 0], ["Na", "9e", 0.5, 0, 0], ["Ce", "3b", 0, 0, 0.5], ["Y", "9d", 0.5, 0, 0.5], ["Se", "6c", 0, 0, 0.2441], ["Se", "18h", 0.1625, 0.8375, 0.0881]], "relaxed_in": "r²SCAN+rVV10", "starting_structure": "a calculated one from the Alexandria database"}, "values": {"is_altermagnet": false, "largest_spin_moment_within_a_sphere_μB": 1.01}, "ground_state": {"method": "r²SCAN+rVV10", "program": "dft", "energy_above_hull_meV_per_atom": 5, "magnetic_order": "antiferromagnetic", "kind_of_order_is_decided_in_this_method": false}, "notes_on_the_results": {"notes": ["In the calculated order, spins are opposed in 2/3 of the Ce–Ce pairs at 8.32 Å and in 2/3 at 8.38 Å. The real crystal's pattern can be another.", "It isn't an altermagnet, since a translation takes one spin's atoms to the other's, which makes the two spins' bands the same at every k-point. None of the orders that were searched is one.", "The remaining notes are on the crystal's structure and ground state.", "The magnetic order is undecided, since the states that were compared may fill their orbitals differently."]}}